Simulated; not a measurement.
{"formula": "Ag2HfTi2S6", "space_group": "P-31m", "property": "refractive index and optical absorption", "method": {"name": "r²SCAN by independent particles, moved to HSE06's gap, without excitons, local fields, phonons or spin–orbit coupling", "program": "dft", "known_error": "We have no test on magnets, and in our tests on 54 other crystals with direct gaps over 1.2 eV, it missed the refractive index measured below the gap by 3% on average."}, "notes": ["HSE06 can hold up moments and open a false gap in a compound that is really a metal, as many with one d electron or a mixed valence are.", "The onsets share the error of HSE06's gap. In our tests on 44 magnetic insulators of 3d metals, HSE06 missed the measured gap, mostly an edge of absorption, by 0.7 eV on average, and was usually too wide.", "The remaining notes are on the crystal's structure and ground state.", "r²SCAN can choose the wrong magnetic order, or give one to a crystal that really has none."], "caution": "Some of these results are doubtful; see the notes after them.", "values": {"refractive_index_at_long_wavelengths": 4.4, "electronic_permittivity": 19.4, "refractive_index_at_589_nm": 3.05, "refractive_index_at_589_nm_by_polarisation": {"across c": 2.83, "along c": 3.44}, "birefringence_at_long_wavelengths": 1.498, "birefringence_at_589_nm": 0.776, "abbe_number": null, "onset_of_direct_absorption_at_1_per_μm_eV": 0.77, "onset_above_band_gap_eV": 0.04, "onset_of_direct_absorption_at_10_per_μm_eV": 0.82, "direct_absorption_at_589_nm_per_μm": 10, "efficiency_of_an_ideal_solar_cell_0.5_μm_thick_by_direct_absorption_percent": 23.6}, "structure": {"cell": {"a": 6.17, "c": 6.483}, "sites": [["Ag", "2c", "1/3", "2/3", 0], ["Hf", "1b", 0, 0, 0.5], ["Ti", "2d", "1/3", "2/3", 0.5], ["S", "6k", 0.3358, 0, 0.2779]], "relaxed_in": "r²SCAN", "starting_structure": "a calculated one from the Alexandria database"}, "ground_state": {"method": "r²SCAN", "program": "dft", "energy_above_hull_meV_per_atom": 65, "magnetic_order": "antiferromagnetic"}, "notes_on_the_results": {"notes": ["Every transition is moved up by 0.53 eV, which makes the least direct gap 0.76 eV, as in HSE06. The band gap in HSE06 is 0.73 eV, and without phonons nothing is absorbed between the two.", "The transition across r²SCAN's least direct gap is weak: its Kane energy 2|p|²/m is 0.01 eV, as a mean over polarisations. No transition at that point up to 3.0 eV higher has a mean Kane energy of 1 eV. But absorption is strong just above that gap, so the transition across the least direct gap doesn't describe the edge.", "The polarisations' onsets lie close together: their spread, from where one reaches 1 per μm to where all do, is 0.05 eV.", "Up to 8 eV, the mean ε₂, smoothed by 0.1 eV, has peaks of 36 at 1.0 eV, 7.5 at 2.9 eV and 9.6 at 4.7 eV.", "Light of 589 nm lies above the direct gap, so the index there is the real part of a complex one, which we haven't tested and which can change fast with the wavelength. The mean index rises by 0.6504 from 656 to 486 nm, for an Abbe number of 3.2, which doesn't count, since the crystal absorbs at or near those wavelengths.", "Sunlight (AM1.5G) offers 58.7 mA/cm² above the band gap of 0.73 eV, of which a film 500 nm thick on a mirror, with no reflection at its front, absorbs 56.3. With only the radiative loss of a perfect absorber with that gap, a film's efficiency would be 23.6%. That is as uncertain as the absorption near the edge.", "The shift exceeds the gap that it corrects, so the strength of the absorption near the edge is uncertain. Where that absorption is strong, the index is uncertain too, even at long wavelengths. In a magnet one shift for all transitions is crude, and those within an ion's own shell, which colour many such crystals, are missing. Its magnetic order, with its orbitals, has less symmetry than the given structure, and so adds to any difference between polarisations. Domains, or warmth, would average that part out.", "The order of its spins splits polarisations that the given structure makes alike, so the spread of the onsets is unsure, and the birefringence may owe something to that order.", "The remaining notes are on the crystal's structure and ground state.", "In its magnetic order, a distortion strains the crystal by up to 0.6% and shifts atoms by up to 0.10 Å, which is averaged out in the structure that is given.", "The ground state's band edges weren't searched for again with spin–orbit coupling, so its gap with that may be too wide.", "Calculated moments can open a gap as narrow as this crystal's in one that is really a metal, as r²SCAN's do in TaSe₂, though a real gap may also be wider."]}, "run_times": {"this_property": ["HSE06 single point with band energies, 5 runs (44 atoms, 8 k-points, spin-polarised): from 2.3 min (bands at 6 k-points) to 3.4 min (bands at 11 k-points) on 32 vCPUs (AMD EPYC), summing to 14 min.", "PBEsol+U single point, 2 runs (44 atoms, 4 k-points, spin-polarised): 51 to 64 s each on 4 vCPUs (AMD EPYC).", "PBEsol+U search for the lowest filling of the orbitals (44 atoms, 4 k-points, spin-polarised, light settings): 15 min on 16 vCPUs (AMD EPYC).", "r²SCAN single point with independent-particle optics (44 atoms, 128 k-points, 473 bands, k·p interpolation between the k-points, spin-polarised): 8.6 min on 16 vCPUs (AMD EPYC).", "r²SCAN single point with independent-particle optics (44 atoms, 128 k-points, 1 k-point for the optics, 113 empty bands, spin-polarised): 6.5 min on 16 vCPUs (AMD EPYC).", "Together these used 16 vCPU-hours."]}}